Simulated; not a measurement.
{"molecule": "Nb(CF3)Cl4", "what": "How tetrachloro(trifluoromethyl)niobium ionises, takes up an electron and breaks into ions, in the gas", "formula": "CCl4F3Nb", "ligands": {"CF3": "trifluoromethyl"}, "about": "Each species is calculated as one molecule in vacuum, in its lowest form found. Molecules are chosen to fill series, and some have never been made.", "series": ["The ions of NbCl4X, in the gas", "Ions by the loss of X from NbCl4X, in the gas", "Ions by the loss of Cl from NbCl4X, in the gas"], "method": {"program": "PySCF 2.15.1, with density fitting. Our own code converges most of its orbitals, by direct minimisation, moves the atoms, and does some of its sums in a faster order.", "structures": "Relaxed in ωB97X-D3(BJ) and def2-TZVP (def2-SVP on C and H past 12 atoms), with core potentials beyond Kr, and with diffuse s and p functions for an anion. Differences of its forces gave the harmonic vibrations. Hirshfeld's charges and spins rest on spherical, spin-restricted Hartree–Fock atoms in their ground configurations, with fractional fillings.", "search": "A neutral's shapes, conformers and spins were searched with the learned potential OrbMol-v2, and then with DFT. Each ion was relaxed in its likely spins, first in def2-SVP, from the neutral's structure, from forms that the potential proposed and, with up to 8 atoms, from stretched and bent ones. It's the lowest form that any start reached, even if its bonds changed. Other isomers weren't searched for, and may lie lower.", "energies": "Differences of single points on those structures, with all electrons and scalar relativity (X2C), in x2c-TZVPPall with diffuse s, p and d functions (on H, x2c-TZVPall with a diffuse s). Each electronic state is the lowest found in ωB97X-D3(BJ), and the other methods start from it. Open shells are unrestricted, and so is a singlet where that was found to lower it. The main method is ωB97M-V, whose VV10 term is added after convergence, and B2GP-PLYP is a double hybrid. Each species has the spin that is lowest in ωB97M-V, unless all three other functionals put another lower. PBE0, and r²SCAN more so, tend to spread a hole or an extra electron too widely, which makes such ions too stable. An anion counts only if it holds its electron, in ωB97M-V and at its own structure, since the energy of one that doesn't depends on the basis.", "shared_terms": "Every method's value includes the same spin–orbit shift, from two-component X2C with Boettger's screening, in a split-valence basis, with 30% exact and 70% non-collinear Slater exchange, whose spin part is scaled where a transition metal's spin would otherwise change. In tests that scaling itself lowered a state by up to 0.14 eV (2% of an ionisation energy), and which states had it isn't recorded. The shift can also miss much of a degenerate level's lowering, which matters most in small radicals of heavy metals. Adiabatic values and thresholds are for 0 K, with the same unscaled zero-point energies. Vertical ones have none. An affinity is positive where the anion lies below the neutral.", "neutrals_whose_search_was_refined_in_PBE0-D3(BJ)_in_dft": ["Nb(CF3)Cl4", "NbCl4", "CF3"]}, "checks_against_measurements": ["On 24 measured vertical ionisation energies of transition metals' compounds (d⁰ and d¹⁰ halides and oxides, metallocenes and two carbonyls), ωB97M-V is off by a mean of 0.22 eV (2.3%), which passes the limit of 5% that was set beforehand, as do its trends. It had no case like this one, so this counts as unchecked.", "On 23 measured adiabatic ionisation energies of transition metals' compounds (small oxides, carbonyls, Cp compounds and three monofluorides), ωB97M-V is off by a mean of 0.22 eV (2.9%), which passes the limit of 5% that was set beforehand, as do its trends. It had no case like this one, so this counts as unchecked.", "On 36 measured adiabatic electron affinities of transition metals' compounds (mostly oxides and carbonyls, with only two halides), ωB97M-V is off by a mean of 0.20 eV (9.8%), which passes the limit of 12% that was set beforehand, as do its trends. It had no case like this one, so this counts as unchecked.", "On 14 measured vertical detachment energies (two thirds of them of metal halides' closed-shell anions), ωB97M-V is off by a mean of 0.13 eV (2.7%), but that is too few to judge. It gave no value for 1 more. Its mean signed error is -2.0%, and its largest is 0.22 eV. Its differences between related molecules are 17% off, and 5 of the 5 that are clearly not zero have the right sign. The other methods' mean errors are PBE0-D3(BJ) 11.1% on 14, r²SCAN-D4 15.0% on 14, B2GP-PLYP-D3(BJ) 5.4% on 14, CCSD(T) 1.2% on 14.", "On 16 measured thresholds of dissociative ionisation (of halomethanes, three hydrides and three carbonyls), ωB97M-V is off by a mean of 0.25 eV (2.1%), which passes the limit of 3% that was set beforehand, as do its trends. It had no case like this one, so this counts as unchecked.", "Vertical affinities and the other thresholds have no check of their own."], "check_of_the_search": "120 of these molecules, of up to 25 atoms, were drawn at random and calculated again from other starts, with twice the search. Of 63 main-group ones, 59 kept their ionisation energies and adiabatic affinity within 0.05 eV (about 0.5% of an ionisation energy), and in 1 a value changed by over 0.2 eV or only one search found the ion. Of 57 with a transition metal, 54 kept their ionisation energies and adiabatic affinity within 0.05 eV (about 0.5% of an ionisation energy), and in none a value changed by over 0.2 eV or only one search found the ion.", "check_in_a_second_code": "Psi4 1.11 repeated ωB97M-V's single points for 56 small molecules drawn at random, from its own first guess and with no search for the electronic state. Of 99 adiabatic ionisation energies and affinities, 88 agree within 0.02 eV (about 0.2% of an ionisation energy, or 1% of an affinity), and 9 differ by over 0.1 eV. In 8 of those Psi4's total energies are the higher, as they would be if it stopped in a higher state. The median difference is 0.3 meV. ", "ionisation": {"vertical_ionisation_energy": {"eV": {"ωB97M-V": 10.94, "PBE0-D3(BJ)": 10.66, "r²SCAN-D4": 10.38, "B2GP-PLYP-D3(BJ)": 10.77}, "agreement": "They agree on its sign, and span 0.56 eV (5% of ωB97M-V's).", "of_which_eV": {"spin–orbit": 0.0}}, "adiabatic_ionisation_energy": {"eV": {"ωB97M-V": 9.13, "PBE0-D3(BJ)": 8.91, "r²SCAN-D4": 8.86, "B2GP-PLYP-D3(BJ)": 9.01}, "agreement": "They agree on its sign, and span 0.27 eV (3% of ωB97M-V's).", "of_which_eV": {"zero-point": 0.01, "spin–orbit": 0.0}}, "the_ion's_relaxation_from_the_neutral's_structure_in_ωB97M-V_eV": -1.83, "the_orbital_that_is_emptied_in_ωB97M-V": {"percent_on": {"Cl 3p": 34, "F 2p": 24, "C 2p": 16, "Nb 4d": 14, "C 2s": 8}, "rms_radius_Å": 2.1, "without_that_electron_it_is_a": "doublet"}}, "attachment": {"vertical_electron_affinity": {"eV": {"ωB97M-V": 2.9, "PBE0-D3(BJ)": 2.71, "r²SCAN-D4": 2.45, "B2GP-PLYP-D3(BJ)": 2.61}, "agreement": "They agree on its sign, and span 0.45 eV (16% of ωB97M-V's).", "of_which_eV": {"spin–orbit": 0.01}}, "adiabatic_electron_affinity": {"eV": {"ωB97M-V": 3.48, "PBE0-D3(BJ)": 3.21, "r²SCAN-D4": 3.01, "B2GP-PLYP-D3(BJ)": 3.16}, "agreement": "They agree on its sign, and span 0.47 eV (14% of ωB97M-V's).", "of_which_eV": {"zero-point": 0.05, "spin–orbit": 0.01}}, "anion's_vertical_detachment_energy": {"eV": {"ωB97M-V": 3.93, "PBE0-D3(BJ)": 3.69, "r²SCAN-D4": 3.4, "B2GP-PLYP-D3(BJ)": 3.58}, "agreement": "They agree on its sign, and span 0.53 eV (13% of ωB97M-V's).", "of_which_eV": {"spin–orbit": 0.0}}, "the_ion's_relaxation_from_the_neutral's_structure_in_ωB97M-V_eV": -0.54, "the_extra_electron's_orbital_in_the_relaxed_anion_in_ωB97M-V": {"percent_on": {"Nb 4d": 71, "Cl 3p": 23, "beyond the free atoms' filled and partly filled shells": 6}, "rms_radius_Å": 1.6, "without_that_electron_it_is_a": "singlet"}}, "breaking": {"a_threshold_is": "The least energy that an electron has to bring, for two parts at rest in their lowest forms. An ion can appear later than that, since no barrier or rate of breaking is calculated, and attachment happens only at the molecule's resonances, which aren't calculated either. A negative threshold means that the step gives out energy. To break a bond into neutrals or an ion pair, an electron usually has to excite the molecule first, which can take several eV more than the energy given. Only the breaks that are listed were calculated, and another, such as one within a ligand or the loss of H2 or HX, may need less.", "breaks": [{"parts": [{"species": "NbCl4", "name": "niobium tetrachloride", "spins": {"NbCl4": "doublet", "NbCl4⁺": "singlet", "NbCl4⁻": "triplet"}, "in_ωB97M-V_eV": {"adiabatic ionisation energy": 7.92, "adiabatic electron affinity": 2.69}}, {"species": "CF3", "name": "trifluoromethyl radical", "spins": {"CF3": "doublet", "CF3⁺": "singlet", "CF3⁻": "singlet"}, "in_ωB97M-V_eV": {"adiabatic ionisation energy": 8.91, "adiabatic electron affinity": 1.84}}], "thresholds": [{"bond dissociation energy at 0 K": "Nb(CF3)Cl4 → NbCl4 + CF3", "eV": {"ωB97M-V": 1.41, "PBE0-D3(BJ)": 1.34, "r²SCAN-D4": 1.52, "B2GP-PLYP-D3(BJ)": 1.54}, "agreement": "They agree on its sign, and span 0.20 eV (14% of ωB97M-V's).", "of_which_eV": {"zero-point": -0.06, "spin–orbit": 0.0}}, {"dissociative ionisation": "e⁻ + Nb(CF3)Cl4 → NbCl4⁺ + CF3 + 2 e⁻", "eV": {"ωB97M-V": 9.33, "PBE0-D3(BJ)": 9.11, "r²SCAN-D4": 9.11, "B2GP-PLYP-D3(BJ)": 9.16}, "agreement": "They agree on its sign, and span 0.22 eV (2% of ωB97M-V's).", "of_which_eV": {"zero-point": -0.03, "spin–orbit": 0.0}, "dissociation_energy_of_Nb(CF3)Cl4⁺_into_these_in_ωB97M-V_eV": 0.21}, {"dissociative ionisation": "e⁻ + Nb(CF3)Cl4 → NbCl4 + CF3⁺ + 2 e⁻", "eV": {"ωB97M-V": 10.32, "PBE0-D3(BJ)": 10.42, "r²SCAN-D4": 10.65, "B2GP-PLYP-D3(BJ)": 10.61}, "agreement": "They agree on its sign, and span 0.33 eV (3% of ωB97M-V's).", "of_which_eV": {"zero-point": 0.01, "spin–orbit": 0.0}, "dissociation_energy_of_Nb(CF3)Cl4⁺_into_these_in_ωB97M-V_eV": 1.2}, {"dissociative attachment": "e⁻ + Nb(CF3)Cl4 → NbCl4⁻ + CF3", "eV": {"ωB97M-V": -1.28, "PBE0-D3(BJ)": -1.21, "r²SCAN-D4": -0.9, "B2GP-PLYP-D3(BJ)": -0.96}, "agreement": "They agree on its sign, and span 0.38 eV (30% of ωB97M-V's).", "of_which_eV": {"zero-point": -0.09, "spin–orbit": 0.0}, "dissociation_energy_of_Nb(CF3)Cl4⁻_into_these_in_ωB97M-V_eV": 2.19}, {"dissociative attachment": "e⁻ + Nb(CF3)Cl4 → NbCl4 + CF3⁻", "eV": {"ωB97M-V": -0.43, "PBE0-D3(BJ)": -0.16, "r²SCAN-D4": 0.02, "B2GP-PLYP-D3(BJ)": -0.11}, "agreement": "They leave its sign open, as one is within 0.05 eV of zero, and span 0.45 eV (105% of ωB97M-V's).", "of_which_eV": {"zero-point": -0.14, "spin–orbit": 0.0}, "dissociation_energy_of_Nb(CF3)Cl4⁻_into_these_in_ωB97M-V_eV": 3.05}, {"ion pair": "e⁻ + Nb(CF3)Cl4 → NbCl4⁺ + CF3⁻ + e⁻", "eV": {"ωB97M-V": 7.5, "PBE0-D3(BJ)": 7.61, "r²SCAN-D4": 7.61, "B2GP-PLYP-D3(BJ)": 7.51}, "agreement": "They agree on its sign, and span 0.11 eV (1% of ωB97M-V's).", "of_which_eV": {"zero-point": -0.11, "spin–orbit": 0.0}}]}, {"parts": [{"species": "Nb(CF3)Cl3", "name": "trichloro(trifluoromethyl)niobium", "spins": {"Nb(CF3)Cl3": "doublet", "Nb(CF3)Cl3⁺": "singlet", "Nb(CF3)Cl3⁻": "triplet"}, "in_ωB97M-V_eV": {"adiabatic ionisation energy, to Nb(CF3)Cl3⁺ (rearranged)": 8.22, "adiabatic electron affinity": 3.01}, "notes": ["Nb(CF3)Cl3⁺ has 1 new Nb–F contact at a bonding distance (2.13 Å)."]}, {"species": "Cl", "name": "chlorine atom", "spins": {"Cl": "doublet", "Cl⁺": "triplet", "Cl⁻": "singlet"}, "in_ωB97M-V_eV": {"adiabatic ionisation energy": 12.99, "adiabatic electron affinity": 3.59}}], "thresholds": [{"bond dissociation energy at 0 K": "Nb(CF3)Cl4 → Nb(CF3)Cl3 + Cl", "eV": {"ωB97M-V": 2.96, "PBE0-D3(BJ)": 3.09, "r²SCAN-D4": 3.33, "B2GP-PLYP-D3(BJ)": 3.23}, "agreement": "They agree on its sign, and span 0.37 eV (13% of ωB97M-V's).", "of_which_eV": {"zero-point": -0.07, "spin–orbit": -0.04}}, {"dissociative ionisation": "e⁻ + Nb(CF3)Cl4 → Nb(CF3)Cl3⁺ (rearranged) + Cl + 2 e⁻", "eV": {"ωB97M-V": 11.18, "PBE0-D3(BJ)": 11.2, "r²SCAN-D4": 11.19, "B2GP-PLYP-D3(BJ)": 11.22}, "agreement": "They agree on its sign, and span 0.04 eV (0% of ωB97M-V's).", "of_which_eV": {"zero-point": -0.05, "spin–orbit": -0.04}, "dissociation_energy_of_Nb(CF3)Cl4⁺_into_these_in_ωB97M-V_eV": 2.06}, {"dissociative ionisation": "e⁻ + Nb(CF3)Cl4 → Nb(CF3)Cl3 + Cl⁺ + 2 e⁻", "eV": {"ωB97M-V": 15.95, "PBE0-D3(BJ)": 16.06, "r²SCAN-D4": 16.36, "B2GP-PLYP-D3(BJ)": 16.11}, "agreement": "They agree on its sign, and span 0.41 eV (3% of ωB97M-V's).", "of_which_eV": {"zero-point": -0.07, "spin–orbit": -0.02}, "dissociation_energy_of_Nb(CF3)Cl4⁺_into_these_in_ωB97M-V_eV": 6.82}, {"dissociative attachment": "e⁻ + Nb(CF3)Cl4 → Nb(CF3)Cl3⁻ + Cl", "eV": {"ωB97M-V": -0.05, "PBE0-D3(BJ)": 0.21, "r²SCAN-D4": 0.57, "B2GP-PLYP-D3(BJ)": 0.38}, "agreement": "They leave its sign open, as one is within 0.05 eV of zero, and span 0.62 eV.", "of_which_eV": {"zero-point": -0.1, "spin–orbit": -0.04}, "dissociation_energy_of_Nb(CF3)Cl4⁻_into_these_in_ωB97M-V_eV": 3.43}, {"dissociative attachment": "e⁻ + Nb(CF3)Cl4 → Nb(CF3)Cl3 + Cl⁻", "eV": {"ωB97M-V": -0.62, "PBE0-D3(BJ)": -0.43, "r²SCAN-D4": -0.24, "B2GP-PLYP-D3(BJ)": -0.28}, "agreement": "They agree on its sign, and span 0.38 eV (61% of ωB97M-V's).", "of_which_eV": {"zero-point": -0.07, "spin–orbit": 0.0}, "dissociation_energy_of_Nb(CF3)Cl4⁻_into_these_in_ωB97M-V_eV": 2.86}, {"ion pair": "e⁻ + Nb(CF3)Cl4 → Nb(CF3)Cl3⁺ (rearranged) + Cl⁻ + e⁻", "eV": {"ωB97M-V": 7.6, "PBE0-D3(BJ)": 7.68, "r²SCAN-D4": 7.62, "B2GP-PLYP-D3(BJ)": 7.71}, "agreement": "They agree on its sign, and span 0.11 eV (1% of ωB97M-V's).", "of_which_eV": {"zero-point": -0.05, "spin–orbit": 0.0}}]}], "notes": ["In ωB97M-V the lowest dissociative ionisation here is e⁻ + Nb(CF3)Cl4 → NbCl4⁺ + CF3 + 2 e⁻, at 9.33 eV. It's the lowest in the other methods too.", "In ωB97M-V the lowest dissociative attachment here is e⁻ + Nb(CF3)Cl4 → NbCl4⁻ + CF3, at -1.28 eV. It's the lowest in the other methods too."]}, "structures": [{"species": "Nb(CF3)Cl4", "spin": "singlet", "in_ωB97X-D3(BJ)": {"parts": [{"part": "Nb", "count": 1, "Hirshfeld_charge_e": 0.71}, {"part": "CF3", "count": 1, "distances_Å": {"Nb–C": 2.246}, "Hirshfeld_charge_e": -0.19}, {"part": "Cl", "count": 2, "distances_Å": {"Nb–Cl": 2.24}, "Hirshfeld_charge_e": -0.11}, {"part": "Cl", "count": 2, "distances_Å": {"Nb–Cl": 2.277}, "Hirshfeld_charge_e": -0.14}], "angles_degrees": {"C–Nb–Cl": [81, 121, 124], "Cl–Nb–Cl": [95, 115, 162]}, "zero_point_energy_eV": 0.531, "atoms_Å": "Nb 0.000 0.000 0.000; F 1.705 0.333 2.095; C 0.667 -0.570 2.067; F -0.119 -0.313 3.117; F 1.182 -1.784 2.285; Cl -1.723 -0.946 -1.073; Cl -1.277 1.450 1.205; Cl 1.498 -1.629 -0.538; Cl 1.073 1.613 -1.142"}}, {"species": "Nb(CF3)Cl4⁺", "spin": "doublet", "⟨S²⟩_in_ωB97M-V": 0.75, "starts_relaxed": {"by the learned potential": 20, "by DFT": 3}, "in_ωB97X-D3(BJ)": {"parts": [{"part": "Nb", "count": 1, "Hirshfeld_charge_e": 0.8, "Hirshfeld_spin": 0.07}, {"part": "CF3", "count": 1, "distances_Å": {"Nb–C": 2.961}, "Hirshfeld_charge_e": 0.14, "Hirshfeld_spin": 0.82}, {"part": "Cl", "count": 4, "distances_Å": {"Nb–Cl": 2.198}, "Hirshfeld_charge_e": 0.01, "Hirshfeld_spin": 0.03}], "angles_degrees": {"C–Nb–Cl": [75, 76, 180], "Cl–Nb–Cl": [104, 105, 114]}, "zero_point_energy_eV": 0.539, "atoms_Å": "Nb 0.000 0.000 0.000; F 1.231 -0.212 -3.318; C 0.895 0.878 -2.683; F -0.130 1.486 -3.217; F 1.906 1.676 -2.464; Cl -1.386 -0.993 -1.387; Cl 2.076 -0.708 -0.150; Cl -0.200 2.189 0.044; Cl -0.653 -0.648 1.988"}}, {"species": "Nb(CF3)Cl4⁻", "spin": "doublet", "⟨S²⟩_in_ωB97M-V": 0.75, "starts_relaxed": {"by the learned potential": 20, "by DFT": 3}, "in_ωB97X-D3(BJ)": {"parts": [{"part": "Nb", "count": 1, "Hirshfeld_charge_e": 0.57, "Hirshfeld_spin": 0.81}, {"part": "CF3", "count": 1, "distances_Å": {"Nb–C": 2.288}, "Hirshfeld_charge_e": -0.46, "Hirshfeld_spin": 0.03}, {"part": "Cl", "count": 2, "distances_Å": {"Nb–Cl": 2.306}, "Hirshfeld_charge_e": -0.25, "Hirshfeld_spin": 0.05}, {"part": "Cl", "count": 1, "distances_Å": {"Nb–Cl": 2.308}, "Hirshfeld_charge_e": -0.23, "Hirshfeld_spin": 0.0}, {"part": "Cl", "count": 1, "distances_Å": {"Nb–Cl": 2.42}, "Hirshfeld_charge_e": -0.38, "Hirshfeld_spin": 0.06}], "angles_degrees": {"C–Nb–Cl": [82, 88, 173], "Cl–Nb–Cl": [91, 96, 110, 124]}, "zero_point_energy_eV": 0.48, "atoms_Å": "Nb 0.000 0.000 0.000; F 0.818 -0.788 2.920; C -0.123 -1.138 1.981; F -1.320 -1.024 2.646; F 0.046 -2.493 1.823; Cl -1.674 -1.378 -0.786; Cl -0.353 1.819 1.376; Cl 2.057 -0.984 -0.341; Cl 0.084 1.442 -1.941"}}], "run_times": ["ωB97X-D3(BJ) relaxations of a neutral species, with its vibrations, and its single points in four functionals and with spin–orbit coupling, and its ions at that structure, its Hartree–Fock orbitals and its dipole in small fields, in PySCF, 3 runs (5 to 9 atoms): 630 to 2,500 s each on 8 vCPUs (AMD EPYC, Intel Xeon).", "search over the ions' shapes, conformers and spins, with the learned potential OrbMol-v2, 4 runs (4 to 9 atoms): 17 to 35 s each on 4 vCPUs (AMD EPYC).", "ωB97X-D3(BJ) relaxations of a cation, with its vibrations, and its single points in four functionals and with spin–orbit coupling, in PySCF, 3 runs (5 to 9 atoms): 437 to 2,557 s each on 8 vCPUs (AMD EPYC, Intel Xeon).", "ωB97X-D3(BJ) relaxations of an anion, with its vibrations, and its single points in four functionals and with spin–orbit coupling, in PySCF, 3 runs (5 to 9 atoms): 1,121 to 4,077 s each on 8 vCPUs (AMD EPYC, Intel Xeon).", "ωB97X-D3(BJ) relaxations of a neutral species, with its vibrations, and its single points in four functionals and with spin–orbit coupling, and its ions at that structure, its Hartree–Fock orbitals and its dipole in small fields, in PySCF, 2 runs (1 to 4 atoms): 20 to 141 s each on 4 vCPUs (AMD EPYC).", "ωB97X-D3(BJ) relaxations of a cation, with its vibrations, and its single points in four functionals and with spin–orbit coupling, in PySCF, 2 runs (1 to 4 atoms): 14 to 104 s each on 4 vCPUs (AMD EPYC).", "ωB97X-D3(BJ) relaxations of an anion, with its vibrations, and its single points in four functionals and with spin–orbit coupling, in PySCF, 2 runs (1 to 4 atoms): 13 to 121 s each on 4 vCPUs (AMD EPYC).", "search over shapes, conformers and spins, with the learned potential OrbMol-v2 (8 atoms): 16 s on 4 vCPUs (AMD EPYC)."]}